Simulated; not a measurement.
{"series": "Responses to fields and strains: ZrO2 with 1 X on cation sites and 1 anion vacancy, in a cell of 32 formula units, as a (001) film at -1% strain", "what_changes": "the element X", "about": "These values are gathered from the members' own records, and the series may have further members that aren't given here. A pair of members is compared in the methods that have both. The methods disagree on it if two put it in opposite orders, each by more than any stated margin, and it's otherwise too close to tell if one is within that margin. Signs are counted likewise. A percentage is null where the mean size is within the margin. Agreement between methods doesn't show that they're right.", "quantities": [{"quantity": "the polar phase's static permittivity normal to the film", "methods_and_checks": ["DFT, for one domain at 0 K, from structures that the learned potential PET-MAD proposed. Each functional has its own relaxations. Against measurements, the static permittivity of stress-free cells in r²SCAN+rVV10 had errors of −31 to +145% (8 values) in HfO2 and its alloys and −11 to +27% (6 values) in ZrO2 and its alloys."], "members": [{"member": "Sr", "r²SCAN+rVV10": 27.1, "r²SCAN": 27.8, "PBEsol": 27.9, "LDA": 26.6}, {"member": "Mg", "r²SCAN+rVV10": 27.1, "r²SCAN": 27.7, "PBEsol": 27.8, "LDA": 26.6}, {"member": "Ca", "r²SCAN+rVV10": 27.2, "r²SCAN": 27.8, "PBEsol": 28.0, "LDA": 26.9}, {"member": "Ba", "r²SCAN+rVV10": 27.1, "r²SCAN": 27.8, "PBEsol": 27.9, "LDA": 26.5}], "agreement": {"margin": 0.3, "all methods": {"on_each_member's_sign": {"agree": 4, "disagree": 0}, "on_each_pair's_order": {"agree": 0, "disagree": 0, "too_close_to_tell": 6}}, "r²SCAN against r²SCAN+rVV10": {"on_each_member's_sign": {"agree": 4, "disagree": 0}, "on_each_pair's_order": {"agree": 0, "disagree": 0, "too_close_to_tell": 6}, "mean_difference": 0.65, "mean_absolute_difference_as_percent_of_the_mean_size": 2.4, "mean_absolute_difference_in_changes_between_members_as_percent_of_their_mean_size": null}, "PBEsol against r²SCAN+rVV10": {"on_each_member's_sign": {"agree": 4, "disagree": 0}, "on_each_pair's_order": {"agree": 0, "disagree": 0, "too_close_to_tell": 6}, "mean_difference": 0.775, "mean_absolute_difference_as_percent_of_the_mean_size": 2.9, "mean_absolute_difference_in_changes_between_members_as_percent_of_their_mean_size": null}, "LDA against r²SCAN+rVV10": {"on_each_member's_sign": {"agree": 4, "disagree": 0}, "on_each_pair's_order": {"agree": 0, "disagree": 0, "too_close_to_tell": 6}, "mean_difference": -0.475, "mean_absolute_difference_as_percent_of_the_mean_size": 1.8, "mean_absolute_difference_in_changes_between_members_as_percent_of_their_mean_size": null}}}, {"quantity": "the polar phase's e33, in C/m²", "methods_and_checks": ["DFT, for one domain at 0 K, from structures that the learned potential PET-MAD proposed. Each functional has its own relaxations. Signs are for an axis along the polarisation, as counted from the fluorite structure. This quantity wasn't checked against measurements in HfO2 or ZrO2."], "members": [{"member": "Sr", "r²SCAN+rVV10": -1.33, "r²SCAN": -1.09, "PBEsol": -1.22, "LDA": -1.53}, {"member": "Mg", "r²SCAN+rVV10": -1.12, "r²SCAN": -0.94, "PBEsol": -1.04, "LDA": -1.3}, {"member": "Ca", "r²SCAN+rVV10": -1.19, "r²SCAN": -0.96, "PBEsol": -1.08, "LDA": -1.36}, {"member": "Ba", "r²SCAN+rVV10": -1.34, "r²SCAN": -1.11, "PBEsol": -1.25, "LDA": -1.59}], "agreement": {"margin": 0.015, "all methods": {"on_each_member's_sign": {"agree": 4, "disagree": 0}, "on_each_pair's_order": {"agree": 5, "disagree": 0, "too_close_to_tell": 1}}, "r²SCAN against r²SCAN+rVV10": {"on_each_member's_sign": {"agree": 4, "disagree": 0}, "on_each_pair's_order": {"agree": 5, "disagree": 0, "too_close_to_tell": 1}, "mean_difference": 0.22, "mean_absolute_difference_as_percent_of_the_mean_size": 17.7, "mean_absolute_difference_in_changes_between_members_as_percent_of_their_mean_size": 22.5}, "PBEsol against r²SCAN+rVV10": {"on_each_member's_sign": {"agree": 4, "disagree": 0}, "on_each_pair's_order": {"agree": 5, "disagree": 0, "too_close_to_tell": 1}, "mean_difference": 0.0975, "mean_absolute_difference_as_percent_of_the_mean_size": 7.8, "mean_absolute_difference_in_changes_between_members_as_percent_of_their_mean_size": 13.7}, "LDA against r²SCAN+rVV10": {"on_each_member's_sign": {"agree": 4, "disagree": 0}, "on_each_pair's_order": {"agree": 5, "disagree": 0, "too_close_to_tell": 1}, "mean_difference": -0.2, "mean_absolute_difference_as_percent_of_the_mean_size": 16.1, "mean_absolute_difference_in_changes_between_members_as_percent_of_their_mean_size": 32.5}}}, {"quantity": "the polar phase's d33 with its plane clamped, in pm/V", "methods_and_checks": ["DFT, for one domain at 0 K, from structures that the learned potential PET-MAD proposed. Each functional has its own relaxations. Signs are for an axis along the polarisation, as counted from the fluorite structure. This quantity wasn't checked against measurements in HfO2 or ZrO2."], "members": [{"member": "Sr", "r²SCAN+rVV10": -3.58, "r²SCAN": -2.9, "PBEsol": -3.36, "LDA": -4.08}, {"member": "Mg", "r²SCAN+rVV10": -2.87, "r²SCAN": -2.38, "PBEsol": -2.76, "LDA": -3.3}, {"member": "Ca", "r²SCAN+rVV10": -3.09, "r²SCAN": -2.46, "PBEsol": -2.89, "LDA": -3.49}, {"member": "Ba", "r²SCAN+rVV10": -3.69, "r²SCAN": -3.02, "PBEsol": -3.56, "LDA": -4.39}], "agreement": {"margin": 0.05, "all methods": {"on_each_member's_sign": {"agree": 4, "disagree": 0}, "on_each_pair's_order": {"agree": 6, "disagree": 0}}, "r²SCAN against r²SCAN+rVV10": {"on_each_member's_sign": {"agree": 4, "disagree": 0}, "on_each_pair's_order": {"agree": 6, "disagree": 0}, "mean_difference": 0.618, "mean_absolute_difference_as_percent_of_the_mean_size": 18.7, "mean_absolute_difference_in_changes_between_members_as_percent_of_their_mean_size": 20.7}, "PBEsol against r²SCAN+rVV10": {"on_each_member's_sign": {"agree": 4, "disagree": 0}, "on_each_pair's_order": {"agree": 6, "disagree": 0}, "mean_difference": 0.165, "mean_absolute_difference_as_percent_of_the_mean_size": 5.0, "mean_absolute_difference_in_changes_between_members_as_percent_of_their_mean_size": 13.6}, "LDA against r²SCAN+rVV10": {"on_each_member's_sign": {"agree": 4, "disagree": 0}, "on_each_pair's_order": {"agree": 6, "disagree": 0}, "mean_difference": -0.507, "mean_absolute_difference_as_percent_of_the_mean_size": 15.3, "mean_absolute_difference_in_changes_between_members_as_percent_of_their_mean_size": 32.9}}}, {"quantity": "the tetragonal phase's static permittivity normal to the film, with its fourfold axis in the film's plane", "methods_and_checks": ["DFT, for one domain at 0 K, from structures that the learned potential PET-MAD proposed. Each functional has its own relaxations. Against measurements, the static permittivity of stress-free cells in r²SCAN+rVV10 had errors of −31 to +145% (8 values) in HfO2 and its alloys and −11 to +27% (6 values) in ZrO2 and its alloys."], "members": [{"member": "Sr", "r²SCAN+rVV10": 63.3, "r²SCAN": 78.5, "PBEsol": 68.4, "LDA": 51.0}, {"member": "Mg", "r²SCAN+rVV10": 57.9, "r²SCAN": 68.0, "PBEsol": 63.2, "LDA": 48.9}, {"member": "Ca", "r²SCAN+rVV10": 56.5, "r²SCAN": 65.3, "PBEsol": 61.4, "LDA": 48.1}, {"member": "Ba", "note": "Its own record lists a doubt. The tetragonal phase's ions don't respond linearly to fields of ±1 MV/cm in r²SCAN+rVV10, so its linear values may hold only for much smaller ones.", "r²SCAN+rVV10": 61.3, "r²SCAN": 65.1, "PBEsol": 65.6, "LDA": 56.5}], "agreement": {"margin": 0.6, "all methods": {"on_each_member's_sign": {"agree": 4, "disagree": 0}, "on_each_pair's_order": {"agree": 3, "disagree": 2, "too_close_to_tell": 1}}, "r²SCAN against r²SCAN+rVV10": {"on_each_member's_sign": {"agree": 4, "disagree": 0}, "on_each_pair's_order": {"agree": 4, "disagree": 1, "too_close_to_tell": 1}, "mean_difference": 9.47, "mean_absolute_difference_as_percent_of_the_mean_size": 15.9, "mean_absolute_difference_in_changes_between_members_as_percent_of_their_mean_size": 149.2}, "PBEsol against r²SCAN+rVV10": {"on_each_member's_sign": {"agree": 4, "disagree": 0}, "on_each_pair's_order": {"agree": 6, "disagree": 0}, "mean_difference": 4.9, "mean_absolute_difference_as_percent_of_the_mean_size": 8.2, "mean_absolute_difference_in_changes_between_members_as_percent_of_their_mean_size": 13.4}, "LDA against r²SCAN+rVV10": {"on_each_member's_sign": {"agree": 4, "disagree": 0}, "on_each_pair's_order": {"agree": 5, "disagree": 1}, "mean_difference": -8.62, "mean_absolute_difference_as_percent_of_the_mean_size": 14.4, "mean_absolute_difference_in_changes_between_members_as_percent_of_their_mean_size": 97.1}}}, {"quantity": "the monoclinic phase's static permittivity normal to the film, with its long axis (when stress-free) along the film's normal and its twofold axis in the film's plane", "methods_and_checks": ["DFT, for one domain at 0 K, from structures that the learned potential PET-MAD proposed. Each functional has its own relaxations. Against measurements, the static permittivity of stress-free cells in r²SCAN+rVV10 had errors of −31 to +145% (8 values) in HfO2 and its alloys and −11 to +27% (6 values) in ZrO2 and its alloys."], "members": [{"member": "Sr", "r²SCAN+rVV10": 16.5, "r²SCAN": 16.8, "PBEsol": 17.0, "LDA": 16.0}, {"member": "Mg", "r²SCAN+rVV10": 16.0, "r²SCAN": 16.4, "PBEsol": 16.6, "LDA": 15.7}, {"member": "Ca", "r²SCAN+rVV10": 16.1, "r²SCAN": 16.5, "PBEsol": 16.7, "LDA": 15.7}, {"member": "Ba", "r²SCAN+rVV10": 16.8, "r²SCAN": 17.1, "PBEsol": 17.3, "LDA": 16.3}], "agreement": {"margin": 0.2, "all methods": {"on_each_member's_sign": {"agree": 4, "disagree": 0}, "on_each_pair's_order": {"agree": 5, "disagree": 0, "too_close_to_tell": 1}}, "r²SCAN against r²SCAN+rVV10": {"on_each_member's_sign": {"agree": 4, "disagree": 0}, "on_each_pair's_order": {"agree": 5, "disagree": 0, "too_close_to_tell": 1}, "mean_difference": 0.35, "mean_absolute_difference_as_percent_of_the_mean_size": 2.1, "mean_absolute_difference_in_changes_between_members_as_percent_of_their_mean_size": 14.3}, "PBEsol against r²SCAN+rVV10": {"on_each_member's_sign": {"agree": 4, "disagree": 0}, "on_each_pair's_order": {"agree": 5, "disagree": 0, "too_close_to_tell": 1}, "mean_difference": 0.55, "mean_absolute_difference_as_percent_of_the_mean_size": 3.4, "mean_absolute_difference_in_changes_between_members_as_percent_of_their_mean_size": 14.3}, "LDA against r²SCAN+rVV10": {"on_each_member's_sign": {"agree": 4, "disagree": 0}, "on_each_pair's_order": {"agree": 5, "disagree": 0, "too_close_to_tell": 1}, "mean_difference": -0.425, "mean_absolute_difference_as_percent_of_the_mean_size": 2.6, "mean_absolute_difference_in_changes_between_members_as_percent_of_their_mean_size": 25.0}}}]}